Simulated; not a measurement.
{"property": "capture of carriers at a defect's level", "host": "germanium", "formula": "Ge", "space_group": "Fd-3m", "defect": "Cu on a site of Ge", "symbol": "Cu_Ge", "level": "(-2/-3)", "series": ["Capture at the levels of Cu_Ge in germanium", "Capture at the (-2/-3) level of Cu_Ge in germanium, alone and with a neighbouring defect", "Capture at the (-2/-3) level of defects on a site of Ge in germanium", "Capture at the (-2/-3) level of Cu on a group-IV site, in several hosts"], "method": "Every value is calculated by DFT, and not measured, in our plane-wave PAW DFT code. Each is under its method's name: the screened hybrid HSE06; DD-r²SCAN, which is r²SCAN with a share of 1/ε∞ = 0.065 of unscreened exact exchange; the middle-range hybrid HISS; or plain r²SCAN, whose gap is too narrow. The cell has 216 sites, on the measured lattice (at 298 K, doi:10.1107/S0021889875010965), with a shifted 2×2×2 k-mesh and smooth cutoffs centred on 360 eV (HSE06 and HISS) and 450 eV (DD-r²SCAN and r²SCAN). The defect's runs and the band edges take large frozen cores for Ge. Each charge's start came from a search of many sites, shapes and spins in r²SCAN and HSE06. HSE06 relaxed those starts. To find two states that a downhill path joins, one charge's structure is then given the other charge and relaxed. Each method relaxed both states at those spins, and followed each along the line through the minima, with closed shells kept unpolarised. Lower electronic states were searched for at both minima's structures, and not at the other points. The points take a looser SCF tolerance than the default, which moved a test's energy by under 0.2 meV. Where the carrier leaves its orbital on the defect, the difference of the two curves is extended as a straight line. Levels have Kumagai and Oba's correction (Phys. Rev. B 89, 195205), and count from that method's own band edges. Cross-sections follow Alkauskas, Yan and Van de Walle (Phys. Rev. B 90, 075202), on each method's anharmonic curves. All take HSE06's electron–phonon coupling with the bands within 26 meV of the edge, uncorrected for the cell's charge, and a point charge's Sommerfeld factor at HSE06's harmonic mean mass. That analysis is by our own code. There is no spin–orbit coupling, dispersion term, vibrational entropy or narrowing of the gap by vibrations.", "lab_check": {"result": "This kind missed most of the marks that were set before it was compared with measurements. Only its levels passed. The figures are HSE06's, mostly for Si, Ge and GaN, and no gate oxide or silicon nitride was checked.", "levels": "Passed in HSE06 and DD-r²SCAN, and missed in the other two. 55 of 57 were found, and missed by 0.13 eV on average (10% of the gap), and by up to 0.67. DD-r²SCAN's missed by 0.13, HISS's by 0.18 and r²SCAN's by 0.28. Differences within a host missed by 0.14 eV, which is 90% of their mean size, though those over 0.2 eV had the right sign in 93% of pairs. The only three in oxides (Ga₂O₃ and ZnO) were all about 0.4 eV too shallow (34 to 71% of their depth). HSE06's gaps of GaN and AlN are 8% too narrow, and the other hybrids' 5 to 16% too wide. Oxides' gaps may be further off.", "relaxation_energies": "Missed. 20 were too large by 0.17 eV on average (53% of the measured mean), as an offset and not a factor, and the other hybrids' were larger still. In GaN about 0.07 eV of that comes from how the measured ones are defined. Changes within a host were good to 28%, and those over 0.1 eV had the right sign in 96% of pairs. Ten phonon energies were 37% too low, largely as they leave out the ions beyond the cell.", "light": "Missed. All 16 energies were too low, by 0.45 eV on average (17%; DD-r²SCAN's missed by 12% and HISS's by 11%) and by up to 1.3 in ZnO, though changes over 0.2 eV within a host all had the right sign. Ten widths in GaN were within 11% on average, but their order was unreliable.", "cross_sections": "Missed badly. 30 of 44 got a value. The 16 that release under three times their relaxation energy were off by a median factor of 10, and by up to 10⁵. The other 14 were off by a median factor of about 6,000, and by up to 10¹⁰ or more, nearly all too low, as were all 7 at attractive centres.", "barriers": "Missed. The cross-sections' own had a value for only 11, which missed by 0.02 eV on average, or as much as their size. Of the 16 classical barriers on the curves, 8 were under 0.1 eV, and the rest were 0.12 to 2.3 eV. So a high barrier or a small cross-section here doesn't show that the real capture is slow."}, "known_error": "A random sample, of 69 levels of 25 defects, was repeated in HSE06 in a cell about twice as large, at one k-point. In gaps over 2 eV the levels moved by 0.3% of the gap on average, the relaxation energies by 1.5% of their mean and the barriers by 5% of theirs. In narrower gaps those were 1.3%, 7% and 27%, the last mostly in a few cases. Cross-sections typically moved under twofold, but at worst by over 10⁵ (in Ge). By the later, fuller set of those repeats, about one in nine distances between the minima, and one in seven Huang–Rhys factors, moved by 10% or more. Searching 26 crossings in all coordinates changed their barriers by about 20% of their mean, and lowered 5 by over 0.1 eV. In a small cell, VASP's HSE06 repeated 172 sums of the two relaxation energies to 0.3% of their mean in the wider gaps, and to 0.5% in the narrower. In one more it ended in another electronic state, and was 55% higher. A barrier that rests on an extended curve is rough. Searching 47 defects again, with three times the random moves, found a state that was over 0.1 eV lower at 5 of their 154 stable charges (3%), all in oxides.", "definitions": "Q is the mass-weighted distance along the straight line from the higher charge's minimum (x = 0) to the lower's (x = 1). A charge's relaxation energy is its energy at the other's structure above its own minimum. Its phonon energy is from the cell's curvature along Q about that minimum, and its Huang–Rhys factor counts the phonons in its relaxation. A barrier on the curves is the least classical energy at which the two states meet, with the carrier at its band's edge. Tunnelling or a crossing off the line can make a real activation energy far lower, and a repulsive centre's field adds to it. Marcus's is (released − λ)²/4λ, for the mean relaxation energy λ, where the two are within twofold. A capture is inverted if it releases more than the final charge's relaxation energy. Light's energies are vertical ones, between the level and that band's edge. They're given where they lie in the gap and both charges keep the carrier on the defect, and don't show that it glows. A width is at half height, for a Gaussian. It takes one vibration along the line for all those in the cell, and so is narrower than they would give wherever soft and stiff ones both take part. A cross-section is for direct capture by many phonons alone, into one final structure, and is the coefficient over √(3kT/m), with the density-of-states mass. It leaves out capture through excited or hydrogen-like states, other vibrations, Auger capture and light, so a real one can be far larger. The carrier is taken to be in its band, though many oxides trap holes by themselves. A host's atom between the sites, with an empty site beside it, has sometimes just swung aside by about 1 Å, with its bonds whole. A small v is a vacancy.", "notes_with_values_in_HSE06_unless_they_name_another_method": ["Some of these results are doubtful; see the notes after them."], "band_gap_eV": {"HSE06": 0.79, "DD-r²SCAN": 0.7, "HISS": 1.06, "r²SCAN": 0.45}, "level_above_valence_band_eV": {"HSE06": 0.6, "DD-r²SCAN": 0.58, "HISS": 0.73, "r²SCAN": 0.49}, "distance_between_the_minima_u½Å": {"HSE06": 2.34, "DD-r²SCAN": 1.96, "HISS": 2.41, "r²SCAN": 1.52}, "longest_move_of_an_atom_Å": {"HSE06": 0.09, "DD-r²SCAN": 0.07, "HISS": 0.09, "r²SCAN": 0.05}, "states": [{"charge": -2, "net_spin_μB": 1, "structure_in_HSE06": "One Cu lies on a 4-fold site of Ge, with 4 Ge at 2.31 Å.", "relaxation_energy_eV": {"HSE06": 0.08, "DD-r²SCAN": 0.06, "HISS": 0.1, "r²SCAN": 0.03}, "phonon_energy_meV": {"HSE06": 11, "DD-r²SCAN": 11, "HISS": 13, "r²SCAN": 11}, "Huang_Rhys_factor": {"HSE06": 6.6, "DD-r²SCAN": 4.8, "HISS": 8.2, "r²SCAN": 2.9}}, {"charge": -3, "net_spin_μB": 0, "structure_in_HSE06": "One Cu lies on a 4-fold site of Ge, with 4 Ge at 2.29 Å.", "relaxation_energy_eV": {"HSE06": 0.09, "DD-r²SCAN": 0.07, "HISS": 0.11, "r²SCAN": 0.05}, "phonon_energy_meV": {"HSE06": 12, "DD-r²SCAN": 12, "HISS": 13, "r²SCAN": 13}, "Huang_Rhys_factor": {"HSE06": 7.7, "DD-r²SCAN": 5.7, "HISS": 8.8, "r²SCAN": 3.6}}], "electron_capture": {"reaction": "Cu_Ge(-2) + e⁻ → Cu_Ge(-3)", "centre": "repulsive", "energy_released_eV": {"HSE06": 0.19, "DD-r²SCAN": 0.12, "HISS": 0.33, "r²SCAN": -0.04}, "barrier_rests_on_an_extended_curve_in": "r²SCAN", "barrier_on_the_curves_eV": {"HSE06": 0.03, "DD-r²SCAN": 0.01, "HISS": 0.12, "r²SCAN": 0.04}, "Marcus's_barrier_eV": {"HSE06": 0.03, "DD-r²SCAN": 0.01, "HISS": 0.11, "r²SCAN": 0.04}, "emitted_light_eV": {"HSE06": 0.1, "DD-r²SCAN": 0.05, "HISS": 0.22}, "its_width_at_0_K_eV": {"HSE06": 0.08, "HISS": 0.09}, "absorbed_light_that_frees_the_carrier_eV": {"HSE06": 0.26, "DD-r²SCAN": 0.18, "HISS": 0.43}, "direct_multiphonon_cross_section_at_300_K_cm²": {"HSE06": 3e-18, "DD-r²SCAN": 3.4e-18, "HISS": 2.1e-19, "r²SCAN": 4.3e-21}, "its_range_among_the_hybrids_in_decades": 1.2, "in_HSE06": {"coupling_eV_per_u½Å": 0.0014, "coupling_taken_at": "Cu_Ge(-3)", "Sommerfeld_factor_at_300_K": 0.033, "coefficient_at_300_K_cm³_per_s": 7.7e-11, "cross_section_cm²": {"150 K": 7e-19, "450 K": 5.1e-18}, "its_activation_energy_near_300_K_eV": 0.04}}, "hole_capture": {"reaction": "Cu_Ge(-3) + h⁺ → Cu_Ge(-2)", "centre": "attractive", "energy_released_eV": {"HSE06": 0.6, "DD-r²SCAN": 0.58, "HISS": 0.73, "r²SCAN": 0.49}, "barrier_rests_on_an_extended_curve_in": "HSE06, DD-r²SCAN, HISS and r²SCAN", "barrier_on_the_curves_eV": {"HSE06": 1.28, "DD-r²SCAN": 1.72, "HISS": 1.14, "r²SCAN": 1.69}, "Marcus's_barrier_eV": {"HSE06": 0.82, "DD-r²SCAN": 1.06, "HISS": 0.92, "r²SCAN": 1.28}, "emitted_light_eV": {"HSE06": 0.53, "DD-r²SCAN": 0.52, "HISS": 0.63}, "its_width_at_0_K_eV": {"HSE06": 0.06, "DD-r²SCAN": 0.05, "HISS": 0.08}, "absorbed_light_that_frees_the_carrier_eV": {"HSE06": 0.69, "DD-r²SCAN": 0.65, "HISS": 0.85}, "doubts_on_the_cross_section": "In HSE06 the capture releases over three times its relaxation energy, where one vibration gives far too little, and other routes usually take over. An attractive centre often captures much faster through its hydrogen-like states.", "direct_multiphonon_cross_section_at_300_K_cm²": {"HSE06": "under 1e-24", "DD-r²SCAN": "under 1e-24", "HISS": "under 1e-24", "r²SCAN": "under 1e-24"}, "in_HSE06": {"coupling_eV_per_u½Å": 0.023, "coupling_taken_at": "Cu_Ge(-2)", "Sommerfeld_factor_at_300_K": 8.8}}, "agreement_between_methods": {"the_level_lies": {"in the gap's upper half": "HSE06, DD-r²SCAN and HISS", "outside the gap": "r²SCAN"}, "the_lower_barrier_on_the_curves_is": {"the electron's": "HSE06, DD-r²SCAN, HISS and r²SCAN"}, "the_electron's_capture_is": {"inverted": "HSE06, DD-r²SCAN and HISS", "not inverted": "r²SCAN"}, "the_hole's_capture_is": {"inverted": "HSE06, DD-r²SCAN, HISS and r²SCAN"}, "range_of_λ_among_the_hybrids_as_percent_of_its_mean": 53}, "atoms_in_HSE06": {"orbital_that_takes_the_carrier": "By Löwdin's projections at x = 0.5 and one k-point, which can make like atoms differ, it has 15% on Ge4 (mostly p), 8% on Cu1 (mostly d), 8% on Ge3 (mostly p) and 7% on Ge2 (mostly p), and 18% on the half of the atoms that is furthest from the defect.", "bonds_and_near_distances_that_change_most_Å_from_-2_to_-3": ["Ge3–Cu1 2.314 → 2.288", "Ge4–Cu1 2.314 → 2.289", "Ge2–Cu1 2.314 → 2.288", "Ge1–Cu1 2.314 → 2.288", "Ge6–Ge3 2.429 → 2.448", "Ge5–Ge4 2.429 → 2.448"], "columns": "atom | place at x = 0, in Å from the defect's middle | move to x = 1, in Å | moments at x = 0 and 1, in μB", "nearest_atoms": ["Cu1 | 0.00 0.00 0.00 | 0.00 0.00 0.00 | 0.17 0.00", "Ge1 | -1.37 1.37 -1.27 | 0.05 -0.05 -0.05 | 0.07 0.00", "Ge2 | -1.37 -1.37 1.27 | 0.05 0.05 0.05 | 0.07 0.00", "Ge3 | 1.37 1.37 1.27 | -0.05 -0.05 0.05 | 0.07 0.00", "Ge4 | 1.37 -1.37 -1.27 | -0.05 0.05 -0.05 | 0.07 0.00", "Ge5 | 2.85 -2.85 -0.03 | -0.04 0.04 -0.03 | 0.00 0.00", "Ge6 | 2.85 2.85 0.03 | -0.04 -0.04 0.03 | 0.00 0.00"]}, "curves_in_HSE06": {"columns": "x | Q in u½Å | the cell's energy in eV above its own minimum, of Cu_Ge(-2) | of Cu_Ge(-3). Brackets mark a point that the curve leaves out, as one charge's electrons are changing their state there or before it, and a dash one that wasn't obtained.", "points": ["-5.23 | -12.27 | 2.592 | –", "-3.86 | -9.04 | 1.400 | (2.072)", "-2.57 | -6.02 | 0.610 | 1.138", "-1.31 | -3.08 | 0.154 | 0.481", "0.00 | 0.00 | 0.000 | 0.090", "0.25 | 0.59 | 0.005 | 0.051", "0.50 | 1.17 | 0.020 | 0.023", "0.75 | 1.76 | 0.044 | 0.006", "1.00 | 2.34 | 0.075 | 0.000", "2.24 | 5.26 | (0.224) | 0.140", "3.58 | 8.38 | – | 0.600", "4.93 | 11.57 | – | 1.400", "6.36 | 14.91 | – | 2.601"]}, "host_crystal": {"primitive_cell_Å": ["0.0000 2.8289 -2.8289", "-2.8285 -2.8288 0.0000", "0.0000 2.8289 2.8289"], "supercell_matrix": [[3, 6, 3], [3, 0, 3], [3, 0, -3]], "nearest_image_Å": 17, "means_over_directions_in_HSE06": {"optical_permittivity": 15.36, "static_permittivity": 15.4}, "masses_of_one_band_and_valley_in_HSE06": {"electron": {"density_of_states": 0.21, "harmonic_mean": 0.12}, "hole": {"density_of_states": 0.39, "harmonic_mean": 0.077}}}, "notes_on_the_results": {"notes_with_values_in_HSE06_unless_they_name_another_method": ["In r²SCAN the level lies outside the gap, so one of the two charges would give up its carrier to a band.", "In r²SCAN the carrier changes its orbital on the defect between the minima. The curves keep to one orbital, so barriers beyond that change are less sure."]}, "run_times": ["HSE06 relaxation and search for lower electronic states in our DFT code (216 atoms): 61 s on one H100.", "HSE06 relaxation and search for lower electronic states in our DFT code, 2 runs (216 atoms): 32 to 38 s each on one H200.", "HSE06 in our DFT code: both charges' relaxations, the points of both curves, and the searches for lower electronic states (216 atoms): 373 s on one H200.", "HSE06 relaxation of the perfect supercell, and band edges in the primitive cell, in our DFT code (216 atoms): 15 s on one H100.", "HSE06 electron–phonon couplings with the band edges in our DFT code (216 atoms): 236 s on one H200.", "DD-r²SCAN in our DFT code: both charges' relaxations, the points of both curves, and the searches for lower electronic states (216 atoms): 581 s on one H200.", "DD-r²SCAN relaxation of the perfect supercell, and band edges in the primitive cell, in our DFT code (216 atoms): 23 s on one H200.", "HISS in our DFT code: both charges' relaxations, the points of both curves, and the searches for lower electronic states (216 atoms): 504 s on one H200.", "HISS relaxation of the perfect supercell, and band edges in the primitive cell, in our DFT code (216 atoms): 36 s on one H200.", "r²SCAN in our DFT code: both charges' relaxations, the points of both curves, and the searches for lower electronic states (216 atoms): 2,406 s on 32 vCPUs (AMD EPYC).", "r²SCAN relaxation of the perfect supercell, and band edges in the primitive cell, in our DFT code (216 atoms): 61 s on 32 vCPUs (AMD EPYC)."]}